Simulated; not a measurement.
{"formula": "RbLi2(NH2)3", "space_group": "Cmcm", "property": "Bader charges", "method": {"name": "r²SCAN+rVV10, with Bader's analysis of the density", "program": "our DFT code", "known_error": "In our tests on over 100 crystals, our DFT code's and VASP's mean charges of an element differed by 0.01 e in the median, and by about 0.3 e at most, in perchlorates, where our DFT code's match a calculation with all the electrons."}, "notes": ["Sites are numbered by element in the order of the structure's list, and are given only where an element's atoms differ by 0.05 e or more.", "A Bader charge is not an oxidation state: in a salt it's usually smaller, and in an alloy it also counts how the atoms share the space.", "Our own script averages the atoms' charges, and gives any maximum of the density on a bond between two like atoms of a non-metal or metalloid to those atoms.", "The remaining notes are on the crystal's structure and ground state.", "The gap in r²SCAN+rVV10 is typically 20 to 30% too narrow, by our tests."], "values": {"mean_charges_e": {"Rb": 0.84, "Li": 0.88, "N": -1.42, "H": 0.28}, "charges_of_unlike_sites_e": {"N1": -1.47, "N2": -1.4}, "mean_basin_volumes_Å3": {"Rb": 26.9, "Li": 3.1, "N": 19.7, "H": 4.6}}, "structure": {"cell": {"a": 8.504, "b": 10.826, "c": 5.21}, "sites": [["Rb", "4c", 0, 0.2159, 0.25], ["Li", "8e", 0.3544, 0, 0], ["N", "4c", 0, 0.599, 0.25], ["N", "8g", 0.2249, 0.8979, 0.25], ["H", "8g", 0.0927, 0.6589, 0.25], ["H", "8g", 0.1144, 0.9348, 0.25], ["H", "8g", 0.202, 0.8056, 0.25]], "relaxed_in": "r²SCAN+rVV10", "starting_structure": "a calculated one from the Materials Project"}, "ground_state": {"method": "r²SCAN+rVV10", "program": "our DFT code", "energy_above_hull_meV_per_atom": 10, "magnetic_order": "none"}, "run_times": {"this_property": ["Our DFT code, r²SCAN+rVV10 single point with Bader charges (24 atoms, 180 k-points): 8 s on 16 vCPUs (AMD EPYC)."]}}